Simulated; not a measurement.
{"formula": "Ca2ZnBiSb", "space_group": "Cmc2_1", "property": "a calculation that gave no result", "of": {"calculation": "an absorption spectrum with spin–orbit coupling", "settings": {"gap": "HSE06", "wavelength": 589, "thickness": 500}}, "method": {"name": "an absorption spectrum with spin–orbit coupling, for the crystal as relaxed in r²SCAN+rVV10", "program": "dft"}, "notes": ["The remaining notes are on the crystal's structure and ground state.", "The ground state's two gaps alone don't show whether spin–orbit coupling has inverted the bands.", "Without spin–orbit coupling, the gap in r²SCAN+rVV10 of a compound of Pb, Bi or Po can be far wider than the real one, as it is in PbTe and Bi₂Te₃.", "With spin–orbit coupling a gap in r²SCAN+rVV10 is usually too narrow, unless the bands are inverted, so it needn't be nearer the real one than the gap without."], "structure": {"cell": {"a": 4.579, "b": 17.199, "c": 7.186}, "sites": [["Ca", "4a", 0, 0.0167, 0], ["Ca", "4a", 0, 0.1993, 0.2861], ["Zn", "4a", 0, 0.4101, 0.16], ["Bi", "4a", 0, 0.1705, 0.7607], ["Sb", "4a", 0, 0.4324, 0.779]], "relaxed_in": "r²SCAN+rVV10", "starting_structure": "a calculated one from the Open Quantum Materials Database"}, "ground_state": {"method": "r²SCAN+rVV10", "program": "dft", "energy_above_hull_meV_per_atom": 0, "magnetic_order": "none"}, "notes_on_the_results": {"notes": ["With spin–orbit coupling r²SCAN's bands have no gap, against 0.32 eV without it, and a metal's spectrum with the coupling hasn't been set up here."]}, "run_times": {"this_calculation": ["r²SCAN single point, 2 runs (10 atoms): 18 s (36 k-points) and 25 s (160 k-points) on 4 vCPUs (AMD EPYC).", "r²SCAN single point with band energies (10 atoms, 120 k-points, bands at 83 k-points): 15 s on 16 vCPUs (AMD EPYC).", "r²SCAN single point with band energies (10 atoms, 120 k-points, bands at 8 k-points): 26 s on 4 vCPUs (AMD EPYC).", "r²SCAN+SOC single point with band energies (10 atoms, 48 k-points, with a search for the band edges over many further k-points): 37 s on 16 vCPUs (AMD EPYC).", "Together these used 18 vCPU-minutes."]}}